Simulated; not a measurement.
{"material": "amorphous SiO₂/largely crystalline HfO₂ with an oxide layer of 50% B and 50% V", "family": "dipole layers between amorphous silica and largely crystalline hafnia", "design": {"dopant": "B", "codopant": "V", "share": 50}, "added_cations_1e14_per_cm2": {"B": 3.63, "V": 3.63}, "method": "Learned potentials made this structure. NEP89 quenched the two films, and PET-MAD relaxed them, and then, with every mass set to 25 u, melted the middle of the stack at 5000 K, held it at 3200 K for 4.5 ps, cooled it to 1400 K in 9 ps and then to 100 K, and relaxed it. r²SCAN at 500 eV (PAW, Γ point, dipole correction) then relaxed it for up to 12 steps, towards 0.12 eV/Å. Atoms tagged 0 stayed where the potentials put them, and those tagged 2 moved as one body. The undoped stacks' and crystalline oxides' values were calculated beforehand in the DFT code, with the same PAW files. A threshold shift is the vacuum step of a blank, which is the same stack with a layer of HfO₂, less this stack's.", "check_against_measurements": "This method missed its check: for six elements, differences between mean shifts were 0.32 V off, where 0.25 was allowed and predicting no change gives 0.44. That supports a large change's direction, and not its size. The other quantities are unchecked. No measured shift was compared for B. No measured shift was compared for V.", "limits": "There is no silicon channel, gate metal or fixed charge, and the layer was put at the interface by hand. The potentials have no explicit long-range electrostatics. PET-MAD's energies favour large dipoles more than r²SCAN's do, so it probably exaggerates differences between layers. The slab's free faces can set its gap. The melt's height is fixed by an assumed volume for each oxide, which the added thickness mostly repeats.", "note": "This is one small glass. Its step scatters from glass to glass by 0.6 to 1.2 V, depending on the layer, so only the mean of many is a prediction. A state's shares are as the DFT code divides it among the atoms, and another division would give other shares.", "zero_of_the_shifts": "The blank only adds HfO₂ to HfO₂, which should shift nothing, yet its vacuum step lies 0.26 ± 0.05 V from that of the stack with no layer, for an unknown cause. So the zero of these shifts is unsure by about that much, and those from the blank were mostly more negative than the measured ones. This layer's mean shift is negative from the blank and positive from the stack with no layer, so the calculation doesn't show which way it moves a threshold.", "threshold_shift_of_all_cells_V": {"mean": -0.164, "standard_error": 0.074, "cells": 119, "mean_from_the_stack_with_no_layer": 0.111}, "r2SCAN": {"vacuum_step_hafnia_less_silica_eV": -1.047, "slab_gap_eV": 2.224, "highest_filled_state_shares": {"O": 0.95, "Si": 0.0, "Hf": 0.04, "B": 0.0, "V": 0.01}, "lowest_empty_state_shares": {"O": 0.27, "Si": 0.0, "Hf": 0.03, "B": 0.0, "V": 0.7}, "threshold_shift_V": 0.03, "largest_force_left_eV_per_angstrom": 0.12, "dopants": {"B": {"effective_coordination_number": 2.95, "oxygen_bond_angstrom": 1.368, "share_of_its_oxygens_on_Si": 0.45, "share_of_its_oxygens_on_Hf": 0.27}, "V": {"effective_coordination_number": 3.71, "oxygen_bond_angstrom": 1.713, "share_of_its_oxygens_on_Si": 0.38, "share_of_its_oxygens_on_Hf": 0.38}}, "Si_O_Si_bridges": 41, "oxygens_on_one_Si": 14, "O_O_bonds": 0}, "structure_from_the_learned_potentials": {"cell_angstrom": [10.5, 10.5, 30.0], "elements": "O Si O O O Si Si Si Si O O Si O O O O Si O O O O O O Si O Si O O O O O Si O O O O Si O O Si O O Si O Si Si O O O Si Si Si Si O Si Si O Si O O O Si Si O O O O O O O O O O Hf O O O Hf Hf Hf O O O Hf O O O O Hf Hf Hf Hf O Hf Hf O O O O O Hf Hf O O O Hf Hf Hf O O O O O O O Hf O O O O O O O Hf O O Hf Hf Hf O O Hf O O O O Hf O O O O O O Hf O O O B O O B O V B V O O O O O O O O V O B V O", "tags": "100111011111110000011000110101110111101010111000010100011101000001110001222211122121211111112122112221212221222211121112211212122111221122112212111111111111111111111111", "positions_angstrom": [[4.657, 1.261, 12.273], [4.524, 10.298, 6.137], [1.972, 4.996, 6.683], [3.688, 0.306, 10.072], [1.424, 2.335, 13.684], [1.065, 1.509, 12.318], [3.104, 3.962, 7.253], [7.508, 5.721, 15.258], [5.993, 0.993, 13.138], [0.62, 8.246, 10.907], [7.651, 5.864, 13.655], [0.27, 9.103, 12.247], [2.209, 2.034, 11.28], [6.394, 7.289, 11.732], [4.598, 0.019, 7.775], [3.506, 0.895, 5.473], [0.924, 6.164, 7.148], [7.426, 4.479, 6.53], [9.435, 8.549, 8.847], [8.971, 5.563, 15.83], [5.7, 10.171, 14.038], [1.912, 10.171, 7.078], [0.801, 6.593, 8.717], [9.848, 1.529, 6.481], [9.354, 6.405, 10.429], [3.238, 8.182, 15.654], [3.828, 8.836, 5.912], [7.35, 4.906, 11.211], [4.62, 3.964, 6.586], [9.986, 1.693, 11.892], [4.792, 5.918, 10.235], [10.334, 7.466, 9.708], [3.237, 8.404, 8.431], [5.239, 5.266, 12.965], [2.316, 9.127, 14.728], [3.646, 3.389, 14.921], [3.764, 1.669, 10.977], [7.57, 10.186, 7.73], [9.476, 3.156, 16.979], [2.565, 8.672, 6.957], [9.246, 9.657, 12.162], [9.697, 3.078, 6.888], [6.669, 5.82, 12.391], [5.278, 8.683, 9.787], [5.818, 7.216, 10.197], [2.15, 1.126, 6.356], [9.974, 0.565, 7.794], [9.91, 5.659, 6.764], [6.497, 2.114, 7.117], [4.68, 4.43, 9.591], [7.138, 0.727, 6.546], [8.779, 0.602, 11.595], [8.919, 4.444, 7.236], [8.658, 4.427, 8.854], [4.135, 9.626, 9.06], [8.082, 5.554, 9.889], [7.326, 0.983, 12.225], [2.133, 3.687, 14.253], [6.092, 4.233, 8.732], [0.376, 8.327, 13.663], [2.488, 2.455, 7.252], [8.942, 10.105, 8.612], [6.124, 3.7, 7.189], [1.508, 7.546, 6.474], [8.492, 1.073, 5.702], [7.064, 6.697, 9.268], [8.627, 0.385, 10.0], [4.684, 8.948, 15.854], [3.309, 4.565, 8.718], [6.03, 0.002, 5.601], [0.724, 1.404, 5.624], [4.48, 3.038, 10.426], [3.648, 2.655, 22.709], [5.398, 3.772, 22.99], [0.152, 5.182, 22.508], [5.392, 5.143, 24.459], [1.806, 6.526, 20.293], [7.166, 0.115, 20.367], [7.234, 5.32, 20.394], [7.151, 1.189, 24.099], [7.149, 10.432, 22.518], [6.942, 1.353, 18.725], [1.897, 10.393, 24.471], [5.55, 2.763, 19.127], [7.146, 7.906, 22.7], [5.389, 9.31, 20.913], [1.961, 9.303, 20.814], [7.061, 6.69, 18.838], [2.162, 8.077, 18.953], [3.631, 0.23, 20.462], [0.103, 5.244, 20.363], [10.464, 4.759, 16.796], [3.637, 5.183, 22.508], [8.716, 2.349, 18.588], [8.902, 3.771, 22.993], [8.895, 5.145, 24.46], [2.009, 4.034, 20.751], [5.385, 4.008, 20.783], [8.904, 10.393, 24.47], [5.399, 10.394, 24.473], [5.396, 9.024, 23.0], [3.655, 5.44, 20.375], [3.645, 10.431, 22.516], [3.756, 9.434, 18.949], [0.151, 2.656, 22.71], [3.642, 6.434, 24.094], [1.899, 3.773, 22.996], [0.117, 10.34, 20.378], [0.15, 10.433, 22.512], [0.145, 7.907, 22.703], [5.402, 2.336, 24.519], [1.891, 7.586, 24.523], [8.835, 4.108, 20.956], [5.436, 6.534, 20.817], [5.343, 1.304, 20.562], [3.65, 1.186, 24.099], [2.457, 4.745, 13.044], [3.848, 6.861, 18.907], [7.256, 3.857, 18.886], [1.901, 2.335, 24.527], [5.396, 7.583, 24.521], [0.184, 8.82, 18.972], [9.001, 1.158, 20.28], [7.144, 6.436, 24.089], [0.668, 1.058, 18.646], [7.141, 5.182, 22.504], [5.477, 7.938, 19.391], [8.897, 9.024, 22.996], [0.151, 1.184, 24.1], [6.378, 4.574, 15.603], [9.005, 0.571, 17.43], [8.824, 7.868, 19.031], [7.153, 2.657, 22.706], [8.892, 7.586, 24.52], [8.669, 8.249, 16.887], [8.971, 6.556, 20.561], [1.894, 9.024, 22.997], [3.644, 7.906, 22.709], [3.378, 2.117, 18.889], [1.887, 3.585, 17.887], [1.895, 5.144, 24.47], [8.9, 2.336, 24.526], [8.896, 9.21, 20.824], [0.144, 6.438, 24.093], [8.695, 0.648, 14.818], [6.097, 2.215, 14.234], [1.263, 10.396, 12.392], [0.949, 9.037, 14.708], [7.146, 9.165, 18.988], [2.385, 7.886, 16.975], [3.152, 3.399, 18.293], [1.248, 4.434, 15.334], [3.649, 6.051, 13.265], [5.737, 9.529, 15.224], [5.321, 3.211, 15.414], [1.808, 1.343, 20.771], [5.305, 2.492, 16.891], [4.107, 4.315, 18.531], [6.805, 7.065, 15.856], [0.212, 9.626, 15.685], [10.304, 5.988, 18.429], [3.349, 7.209, 12.249], [3.593, 6.765, 14.881], [9.032, 10.177, 16.032], [10.463, 3.353, 19.428], [7.473, 8.155, 16.272], [1.396, 2.374, 19.366], [6.984, 9.413, 15.893]]}, "structure_after_r2SCAN": {"cell_angstrom": [10.5, 10.5, 30.0], "elements": "O Si O O O Si Si Si Si O O Si O O O O Si O O O O O O Si O Si O O O O O Si O O O O Si O O Si O O Si O Si Si O O O Si Si Si Si O Si Si O Si O O O Si Si O O O O O O O O O O Hf O O O Hf Hf Hf O O O Hf O O O O Hf Hf Hf Hf O Hf Hf O O O O O Hf Hf O O O Hf Hf Hf O O O O O O O Hf O O O O O O O Hf O O Hf Hf Hf O O Hf O O O O Hf O O O O O O Hf O O O B O O B O V B V O O O O O O O O V O B V O", "tags": "100111011111110000011000110101110111101010111000010100011101000001110001222211122121211111112122112221212221222211121112211212122111221122112212111111111111111111111111", "positions_angstrom": [[4.756, 1.133, 12.237], [4.524, 10.298, 6.137], [1.972, 4.996, 6.683], [3.664, 0.301, 10.056], [1.463, 2.159, 13.799], [1.134, 1.403, 12.392], [3.104, 3.962, 7.253], [7.52, 5.485, 15.31], [6.064, 0.803, 13.12], [0.704, 8.239, 10.838], [7.626, 5.824, 13.73], [0.37, 9.007, 12.224], [2.278, 1.986, 11.39], [6.383, 7.237, 11.774], [4.598, 0.019, 7.775], [3.506, 0.895, 5.473], [0.924, 6.164, 7.148], [7.426, 4.479, 6.53], [9.435, 8.549, 8.847], [8.989, 5.208, 15.833], [5.832, 9.936, 13.97], [1.912, 10.171, 7.078], [0.801, 6.593, 8.717], [9.848, 1.529, 6.481], [9.377, 6.418, 10.435], [3.392, 7.936, 15.669], [3.828, 8.836, 5.912], [7.424, 4.892, 11.239], [4.62, 3.964, 6.586], [10.063, 1.588, 11.942], [4.798, 5.894, 10.242], [10.346, 7.472, 9.695], [3.237, 8.404, 8.431], [5.285, 5.122, 12.918], [2.435, 8.834, 14.734], [3.72, 3.123, 14.996], [3.812, 1.627, 11.004], [7.57, 10.186, 7.73], [9.609, 2.792, 17.056], [2.565, 8.672, 6.957], [9.34, 9.552, 12.155], [9.697, 3.078, 6.888], [6.699, 5.766, 12.418], [5.265, 8.666, 9.813], [5.815, 7.196, 10.229], [2.15, 1.126, 6.356], [9.974, 0.565, 7.794], [9.91, 5.659, 6.764], [6.497, 2.114, 7.117], [4.679, 4.409, 9.597], [7.138, 0.727, 6.546], [8.863, 0.503, 11.618], [8.919, 4.444, 7.236], [8.658, 4.427, 8.854], [4.135, 9.626, 9.06], [8.111, 5.555, 9.906], [7.409, 0.863, 12.238], [2.221, 3.488, 14.348], [6.092, 4.233, 8.732], [0.519, 8.122, 13.56], [2.488, 2.455, 7.252], [8.942, 10.105, 8.612], [6.124, 3.7, 7.189], [1.508, 7.546, 6.474], [8.492, 1.073, 5.702], [7.073, 6.689, 9.307], [8.678, 0.353, 10.02], [4.829, 8.731, 15.791], [3.309, 4.565, 8.718], [6.03, 0.002, 5.601], [0.724, 1.404, 5.624], [4.488, 3.01, 10.435], [3.835, 2.164, 22.754], [5.585, 3.281, 23.035], [0.339, 4.691, 22.553], [5.579, 4.652, 24.504], [1.977, 6.041, 20.325], [7.336, -0.346, 20.411], [7.412, 4.856, 20.443], [7.338, 0.698, 24.144], [7.336, 9.941, 22.562], [7.122, 0.919, 18.788], [2.084, 9.902, 24.516], [5.712, 2.304, 19.185], [7.333, 7.415, 22.745], [5.576, 8.826, 20.962], [2.15, 8.813, 20.852], [7.263, 6.237, 18.905], [2.349, 7.639, 19.007], [3.808, -0.238, 20.523], [0.274, 4.802, 20.421], [10.494, 4.439, 16.816], [3.824, 4.692, 22.553], [8.896, 1.939, 18.67], [9.089, 3.28, 23.038], [9.082, 4.654, 24.505], [2.197, 3.532, 20.797], [5.564, 3.526, 20.839], [9.091, 9.902, 24.514], [5.586, 9.903, 24.518], [5.583, 8.533, 23.045], [3.827, 4.973, 20.42], [3.832, 9.94, 22.561], [3.949, 8.987, 19.004], [0.338, 2.165, 22.756], [3.829, 5.943, 24.138], [2.086, 3.282, 23.041], [0.296, 9.897, 20.418], [0.337, 9.942, 22.557], [0.332, 7.416, 22.748], [5.589, 1.845, 24.564], [2.078, 7.095, 24.568], [9.006, 3.619, 20.985], [5.61, 6.052, 20.85], [5.508, 0.834, 20.609], [3.837, 0.695, 24.144], [2.526, 4.526, 13.121], [4.009, 6.412, 18.958], [7.405, 3.421, 18.931], [2.088, 1.844, 24.572], [5.584, 7.092, 24.566], [0.367, 8.393, 19.009], [9.173, 0.69, 20.332], [7.331, 5.945, 24.134], [0.797, 0.661, 18.716], [7.328, 4.691, 22.549], [5.659, 7.466, 19.437], [9.084, 8.533, 23.041], [0.338, 0.694, 24.145], [6.411, 4.313, 15.599], [9.137, 0.224, 17.437], [9.01, 7.423, 19.076], [7.34, 2.166, 22.751], [9.079, 7.095, 24.565], [8.778, 7.946, 16.921], [9.157, 6.096, 20.614], [2.082, 8.533, 23.042], [3.831, 7.416, 22.754], [3.533, 1.663, 18.905], [2.048, 3.151, 17.931], [2.082, 4.653, 24.515], [9.087, 1.845, 24.571], [9.08, 8.74, 20.858], [0.332, 5.947, 24.138], [8.826, 0.406, 14.829], [6.151, 1.968, 14.267], [1.35, 10.294, 12.44], [1.072, 8.757, 14.664], [7.311, 8.719, 19.027], [2.599, 7.615, 17.014], [3.315, 2.956, 18.323], [1.382, 4.27, 15.439], [3.696, 5.852, 13.278], [5.891, 9.274, 15.149], [5.39, 2.923, 15.477], [1.992, 0.86, 20.81], [5.438, 2.141, 16.92], [4.272, 3.869, 18.599], [6.843, 6.77, 16.053], [0.296, 9.283, 15.639], [10.443, 5.607, 18.468], [3.327, 7.022, 12.295], [3.753, 6.517, 14.904], [9.147, 9.887, 16.009], [10.654, 2.939, 19.482], [7.578, 7.868, 16.331], [1.593, 1.953, 19.426], [7.149, 9.101, 15.793]]}, "run_times": ["melt and quench of 2 cells with the learned potential PET-MAD, 64 runs (168 atoms): 3,073 to 8,856 s each on 4 vCPUs (AMD EPYC, Intel Xeon).", "r²SCAN relaxation, 128 runs (168 atoms): 133 to 904 s each on 16 vCPUs (AMD EPYC, Intel Xeon).", "HSE06 single point, 4 runs (168 atoms): 426 to 1,150 s each on 16 vCPUs (AMD EPYC, Intel Xeon)."]}